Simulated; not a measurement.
{"formula": "MoO(SO4)", "space_group": "P-1", "property": "magnetic ground state among collinear orders", "method": {"name": "r²SCAN+U (U = 2.7 eV on Mo)", "program": "dft", "known_error": "On oxides and halides with a U in our tests, it told rightly whether a magnet has a net moment or is an antiferromagnet in 158 of 184, missed measured ordered moments by 0.3 μB on average, and gave an order to 10 of 11 that really have none. Its competing phases and elements may have used one too. Put on one zero, their energies agreed within 0.13 meV per atom in nine of ten, but about one magnetic run in fifty ended in another state."}, "notes": ["The moments are spins alone, and a site's is that within a sphere whose radius is about 0.4 of its atom's shortest bond. That holds only a third to three quarters of a 4d or 5d ion's spin.", "A label such as Mo1 counts that element's sites, in the structure's order.", "The gap in r²SCAN+U may be too narrow, but a U on Mo or W can also open a gap in a crystal that is really a metal."], "caution": "Some of these results are doubtful; see the notes after them.", "values": {"magnetic_order": "antiferromagnetic", "kind_of_order_is_decided_in_this_method": true, "net_moment_μB_per_formula_unit": 0.0, "site_moments_μB": {"Mo1": [0.69, -0.69], "Mo2": [1.56, -1.56], "O1": [0.12, -0.12]}, "list_of_orders": [{"order": "the ground state's order (spins opposed in none of the Mo1–Mo2 pairs at 3.72 Å, all of the Mo1–Mo1 pairs at 5.18 Å and all of the Mo1–Mo2 pairs at 5.21 Å)", "energy_meV_per_magnetic_atom": -2.6}, {"order": "spins opposed in none of the Mo1–Mo2 pairs at 3.72 Å, none of the Mo1–Mo1 pairs at 5.18 Å and half of the Mo1–Mo2 pairs at 5.21 Å", "energy_meV_per_magnetic_atom": -2.2}, {"order": "spins opposed in none of the Mo1–Mo2 pairs at 3.72 Å, all of the Mo1–Mo1 pairs at 5.18 Å and half of the Mo1–Mo2 pairs at 5.21 Å", "energy_meV_per_magnetic_atom": -2.0}, {"order": "parallel spins", "energy_meV_per_magnetic_atom": 0}, {"order": "spins opposed in all of the Mo1–Mo2 pairs at 3.72 Å, all of the Mo1–Mo1 pairs at 5.18 Å and half of the Mo1–Mo2 pairs at 5.21 Å", "energy_meV_per_magnetic_atom": 76}]}, "structure": {"cell": {"a": 5.181, "b": 5.268, "c": 7.367, "alpha": 110.07, "beta": 108.97, "gamma": 92.44}, "sites": [["Mo", "1a", 0, 0, 0], ["Mo", "1g", 0, 0.5, 0.5], ["S", "2i", 0.396, 0.1415, 0.7522], ["O", "2i", 0.0645, 0.2954, 0.236], ["O", "2i", 0.2946, 0.1865, 0.9258], ["O", "2i", 0.2767, 0.8687, 0.5865], ["O", "2i", 0.2987, 0.8258, 0.164], ["O", "2i", 0.3351, 0.3565, 0.6688]], "relaxed_in": "r²SCAN+U (U = 2.7 eV on Mo)", "starting_structure": "a calculated one from the Alexandria database"}, "ground_state": {"method": "r²SCAN+U", "program": "dft", "energy_above_hull_meV_per_atom": 0}, "notes_on_the_results": {"notes": ["By their coarse meshes of k-points, the list's energies can be several meV off.", "Spins are parallel out to 3.72 Å, and opposed in all of the Mo1–Mo1 pairs at 5.18 Å and in all of the Mo2–Mo2 pairs at 5.18 Å. The spins form alternating (1 1 −1) layers, 3.6 Å apart. The pairs that O bridges at over 140° are Mo–O–Mo at 3.72 Å (153°), all parallel.", "This is the lowest state found from 13 collinear starts. The list's distances and energies, per Mo, are from rougher runs with fewer k-points, on the structure relaxed from parallel spins. With the two compared states relaxed and with the full k-points, this state lies 2.8 meV per Mo below parallel spins. The list leaves out further states, from +29 up.", "The electrons with a U may settle in several states, and this is the lowest that a search found in this cell."]}}